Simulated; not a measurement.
{"formula": "SrCaMgSbAs", "space_group": "Cmc2_1", "property": "Bader charges", "method": {"name": "r²SCAN+rVV10, with Bader's analysis of the density", "program": "our DFT code", "known_error": "In our tests on over 100 crystals, our DFT code's and VASP's mean charges of an element differed by 0.01 e in the median, and by about 0.3 e at most, in perchlorates, where our DFT code's match a calculation with all the electrons."}, "notes": ["A Bader charge is not an oxidation state: in a salt it's usually smaller, and in an alloy it also counts how the atoms share the space.", "Our own script averages the atoms' charges, and gives any maximum of the density on a bond between two like atoms of a non-metal or metalloid to those atoms.", "The values leave out spin–orbit coupling.", "The remaining notes are on the crystal's structure and ground state.", "The gap in r²SCAN+rVV10 is typically 20 to 30% too narrow, by our tests."], "structure": {"cell": {"a": 4.46, "b": 16.428, "c": 8.04}, "sites": [["Sr", "4a", 0, 0.0456, 0], ["Ca", "4a", 0, 0.2106, 0.3671], ["Mg", "4a", 0, 0.3988, 0.1557], ["Sb", "4a", 0, 0.432, 0.8004], ["As", "4a", 0, 0.1796, 0.7333]], "relaxed_in": "r²SCAN+rVV10", "starting_structure": "a calculated one from the Open Quantum Materials Database"}, "values": {"mean_charges_e": {"Sr": 1.37, "Ca": 1.45, "Mg": 1.53, "Sb": -2.14, "As": -2.22}, "mean_basin_volumes_Å3": {"Sr": 20.8, "Ca": 16.4, "Mg": 7.6, "Sb": 52.3, "As": 50.2}}, "ground_state": {"method": "r²SCAN+rVV10", "program": "our DFT code", "energy_above_hull_meV_per_atom": 41, "magnetic_order": "none"}, "run_times": {"this_property": ["Our DFT code, r²SCAN+rVV10 single point with Bader charges (10 atoms, 144 k-points): 39 s on 4 vCPUs (AMD EPYC)."]}}